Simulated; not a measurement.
{"series": "Guests put into the same voids of amorphous Ta₄N₅, in which only the guest changes", "guest": "Nb", "host": "amorphous Ta₄N₅", "what": "One extra Nb atom, put in turn into each cell's roomiest void and the roomiest that lies 4.5 Å or more from that, and the lowest way that was found out of the place in which it comes to rest. That can be the site of a host atom, which it has pushed away. These are single hops, often uphill or with neighbours moving too, and not a path across the film.", "method": "Plane-wave PAW DFT in our DFT code, in neutral cells at the host's own lattice, with a Gaussian smearing of 0.1 eV and no vibrational terms. r²SCAN relaxed the atoms to about 0.025 eV/Å, and ran climbing-image elastic bands to 0.06, at the one k-point (¼, ¼, ¼) and without the program's default test that a top has only one unstable direction. Its energies are single points with a search for lower electronic states, on a shifted 2×2×2 mesh, with a smooth cutoff centred on 510 eV, and are extrapolated to no smearing. PBEsol and RPBE have the same structures, scaled to the host's volume in that functional, with no relaxation or search of their own, so a very low barrier can come out negative. They start from r²SCAN's state, or for a foreign guest from V to Ni afresh, with a moment on it.", "search": "The learned potential PET-MAD-S 1.6 let the guest fall, up to six times, to any lower state that it found within 2 Å or behind a barrier under 0.3 eV. It then pulled it in up to 16 directions until it rested in a well 2 Å or more away, and relaxed up to six of those paths. r²SCAN ran up to four of the lowest. From r²SCAN's start, another learned potential then made bands to up to 32 points around the guest, and r²SCAN ran up to three of the lowest. Where r²SCAN met a lower start, both searches proposed again from there, for up to six rounds in all. r²SCAN's lowest band from the last start that moves the guest 1.8 Å or more is given, with any that ends in a well preferred. In 1 of the voids a like guest's result pointed to a much lower path or site, so its path, or its whole structure with this guest in its place, was tried too, with more rounds from any lower start. ", "definitions": "The solution energy is the cell's with the guest, less the host's and that of an atom of the guest's element. Where the host relaxed to a lower state once the guest was taken out, that state is the reference (host_settled_by_eV). The barrier is the path's top over its start, and the top over the element is the sum of those two. Any settling of the glass along the path counts in its top and end. An element's reference is its crystal, relaxed in each functional: body-centred cubic Nb. A rate is (kT/h) exp(−barrier/kT), with that prefactor assumed, for a guest that is already at the start. It ignores the hop back, and so is no rate of diffusion. Neighbours lie within 0.45 Å of the sum of the two covalent radii. Charges and volumes are Bader's, and are null where the program warned of unstable basins at or beside the guest, and for Be, whose charges proved erratic. Moments are Hirshfeld's, and in a host that is otherwise no magnet a small one on the cell alone may be an artefact. atoms_near lists those within 3.6 Å of the guest, by their x, y and z from it in Å. band is at the one k-point, and gives each image's distance of the guest from its start in Å, and its energy in eV. Of the other bands, an unfinished one was usually stopped as too high, so its top is no saddle, and one to no well ends under 0.05 eV below its top. band's_warnings are the program's own codes. estimated_change_at_a_relaxed_volume_eV comes from the pressures and the bulk modulus, and isn't included in any value.", "lab_check": "This missed its check. It rests on three loose measurements of Cu's activation energy, with a mark of 25% on average. The last probably includes the energy of solution, and our mean top over the element is 58% under it. We found no value that we could use for amorphous Ta–N, Ta–Si–N, Ti–Si–N, W–N or a carbide. In 32 scored cases in metallic glasses the same barrier was on average 53% off, and too low in all. So these single hops' barriers and rates shouldn't be taken for those of long-range diffusion. No solution energy was checked.", "known_errors": "Sites differ, so in nitrides and carbides a case's mean solution energy has a standard error of about 0.24 eV (34% of its typical size), and its mean barrier one of 0.23 eV (18%). In other hosts those are 0.16 eV (26%) and 0.18 eV (16%). A missed path leaves a barrier too high, and a missed site leaves a solution energy too high and usually its barrier too low. A settling of the glass that no run exposed counts as binding, and leaves a solution energy too low. The later rounds of the search lowered the first round's top by over 0.1 eV in 161 of 791 voids. In 5% of hops the motion across the top is chiefly the host's, so the barrier of the guest's own step may differ. In 15 cases, a search twice as hard from another seed moved 90 solution energies by a mean of 0.24 eV (31% of their mean size): 22 down and 14 up by over 0.1 eV, and at worst by 2.0. It moved 88 barriers by a mean of 0.29 eV (22% of their mean size): 22 down and 24 up by over 0.1 eV, and at worst by 2.5. It moved those 15 cases' mean barriers by a mean of 0.16 eV (12% of their mean size). Going from the one k-point to the mesh moved 1309 barriers of voids and vacancies by a mean of 0.05 eV (5% of their mean size), and a 3×3×3 mesh then moved 16 voids' barriers by a mean of 0.02 eV (1% of their mean size). VASP's r²SCAN, on the same structures, differed from 23 barriers by a mean of 0.005 eV (0.5% of their mean size). The test of a top's order left 13 voids' barriers unchanged, 12 of them in metallic glasses. Three more, in trial cells of nitrides, gave no comparison, as the repeat found a lower start. No larger cell was tried.", "the_host": {"cells": "3 periodic cells with no surface, chosen from four or five for a low energy and no strong Bragg peak, though so small a cell can be partly ordered or demixed. Learned potentials quenched them from the melt (NEP89, under 1 GPa, at about 600 K/ps), with springs to keep hot anions from pairing. The learned PET-MAD-S 1.6 annealed each briefly and kept whichever of 330 or more local disturbances, swaps of unlike atoms among them, lowered it, and r²SCAN relaxed it to about zero stress. Such a glass can still settle further, and a deposited film can be more porous, less pure or crystalline.", "atoms_in_a_cell": {"N": 65, "Ta": 52}, "in_r²SCAN_without_spin": {"density_g_cm3": 12.26, "one_cell's_rough_bulk_modulus_GPa": 240, "states_at_the_Fermi_level_per_eV_and_atom": 0.22, "mean_Bader_charges_e": {"N": -1.66, "Ta": 2.08}}}, "over_the_voids": {"solution_energy_eV": {"count": 6, "mean": {"r²SCAN": -0.32, "PBEsol": -0.79, "RPBE": -0.03}, "r²SCAN's_range": [-1.14], "r²SCAN's_standard_error": 0.24, "methods'_agreement_beyond_0.05_eV": {"on_each_member's_sign": {"agree": 4, "disagree": 2}, "on_each_pair's_order": {"agree": 15, "disagree": 0}}}, "barrier_eV": {"count": 6, "mean": {"PBEsol": 1.79, "RPBE": 1.67}, "r²SCAN's_range": [1.01], "r²SCAN's_standard_error": 0.28, "methods'_agreement_beyond_0.05_eV": {"on_each_member's_sign": {"agree": 6, "disagree": 0}, "on_each_pair's_order": {"agree": 14, "disagree": 1}}}, "top_over_the_element_eV": {"count": 6, "mean": {"PBEsol": 0.99, "RPBE": 1.64}, "r²SCAN's_range": [1.15, 2.07], "r²SCAN's_standard_error": 0.14, "methods'_agreement_beyond_0.05_eV": {"on_each_member's_sign": {"agree": 6, "disagree": 0}, "on_each_pair's_order": {"agree": 11, "disagree": 2, "too_close_to_tell": 2}}}}, "voids": [{"cell": 1, "solution_energy_eV": {"r²SCAN": -1.14, "PBEsol": -1.72, "RPBE": -0.88}, "barrier_eV": {"PBEsol": 2.82, "RPBE": 2.54}, "top_over_the_element_eV": {"PBEsol": 1.1, "RPBE": 1.66}, "end_over_start_eV": {"PBEsol": 2.04, "RPBE": 2.17}, "log10_of_the_hop's_rate_per_s": {"100 °C": {"r²SCAN": -26.2, "PBEsol": -25.2, "RPBE": -21.5, "spread": 4.7}, "400 °C": {"r²SCAN": -8.5, "PBEsol": -8.0, "RPBE": -5.9, "spread": 2.6}}, "in_r²SCAN": {"start's_distance_from_the_void_Å": 0.3, "at_the_start": {"neighbours": {"N": {"count": 5, "shortest_Å": 2.15, "mean_Å": 2.22}, "Ta": {"count": 10, "shortest_Å": 2.91, "mean_Å": 3.12}}, "charge_e": 1.28, "volume_Å³": 14.0, "moment_μB": 0.0}, "host_atoms_displaced_over_1_Å_at_the_start": {"N": 3, "Ta": 1}, "rise_in_the_cell's_pressure_on_insertion_GPa": 0.93, "estimated_change_at_a_relaxed_volume_eV": {"solution_energy": -0.01, "barrier": -0.06}, "at_the_top": {"neighbours": {"N": {"count": 4, "shortest_Å": 2.01, "mean_Å": 2.27}, "Ta": {"count": 9, "shortest_Å": 2.77, "mean_Å": 3.09}}, "charge_e": 1.12, "volume_Å³": 15.4, "moment_μB": 0.0}, "moving_most_across_the_top": "the guest", "at_the_end": {"neighbours": {"N": {"count": 4, "shortest_Å": 1.99, "mean_Å": 2.16}, "Ta": {"count": 8, "shortest_Å": 2.66, "mean_Å": 3.07}}, "charge_e": 1.28, "volume_Å³": 14.5, "moment_μB": 0.0}, "jump_Å": 2.23, "neighbours_left_behind": 9, "other_atoms_that_moved_over_1_Å": ["N 1.3"], "band": [[0.0, 0.0], [0.2, 0.57], [0.8, 1.93], [1.6, 2.84], [2.2, 2.5], [2.4, 2.37], [2.4, 2.41], [2.4, 2.62], [2.3, 2.64], [2.2, 2.42]], "band's_warnings": ["neb_end_point"], "other_bands'_tops_eV": ["3.03", "3.15", "2.80 (unfinished)", "3.24 (unfinished)", "3.44 (unfinished)"], "moved_with_spin": false, "rise_in_the_cell's_pressure_from_start_to_top_GPa": 1.12}}, {"cell": 1, "solution_energy_eV": {"r²SCAN": -0.05, "PBEsol": -0.44, "RPBE": 0.37}, "barrier_eV": {"r²SCAN": 1.36, "PBEsol": 1.23, "RPBE": 1.15}, "top_over_the_element_eV": {"r²SCAN": 1.31, "PBEsol": 0.79, "RPBE": 1.52}, "end_over_start_eV": {"r²SCAN": 0.6, "PBEsol": 0.5, "RPBE": 0.33}, "log10_of_the_hop's_rate_per_s": {"100 °C": {"r²SCAN": -5.5, "PBEsol": -3.7, "RPBE": -2.6, "spread": 2.9}, "400 °C": {"r²SCAN": 3.0, "PBEsol": 3.9, "RPBE": 4.5, "spread": 1.5}}, "host_settled_by_eV": {"r²SCAN": 0.05}, "in_r²SCAN": {"start's_distance_from_the_void_Å": 0.2, "at_the_start": {"neighbours": {"N": {"count": 6, "shortest_Å": 2.12, "mean_Å": 2.31}, "Ta": {"count": 8, "shortest_Å": 2.78, "mean_Å": 3.15}}, "charge_e": 1.69, "volume_Å³": 12.8, "moment_μB": 0.0}, "host_atoms_displaced_over_1_Å_at_the_start": {}, "rise_in_the_cell's_pressure_on_insertion_GPa": 0.54, "estimated_change_at_a_relaxed_volume_eV": {"solution_energy": -0.01, "barrier": 0.0}, "at_the_top": {"neighbours": {"N": {"count": 5, "shortest_Å": 1.95, "mean_Å": 2.27}, "Ta": {"count": 7, "shortest_Å": 2.75, "mean_Å": 3.17}}, "charge_e": 1.76, "volume_Å³": 13.9, "moment_μB": 0.0}, "moving_most_across_the_top": "the guest", "at_the_end": {"neighbours": {"N": {"count": 5, "shortest_Å": 2.07, "mean_Å": 2.14}, "Ta": {"count": 8, "shortest_Å": 2.74, "mean_Å": 3.25}}, "charge_e": 1.96, "volume_Å³": 12.8, "moment_μB": 0.0}, "jump_Å": 2.45, "neighbours_left_behind": 8, "other_atoms_that_moved_over_1_Å": ["Ta 2.6"], "band": [[0.0, 0.0], [0.3, 0.53], [0.6, 0.81], [1.0, 0.9], [1.2, 0.97], [1.2, 0.93], [1.3, 0.97], [1.9, 1.38], [2.2, 1.0], [2.4, 0.82], [2.5, 0.57]], "other_bands'_tops_eV": ["2.76 (unfinished)", "2.78 (unfinished)", "2.89 (unfinished)"], "moved_with_spin": false, "rise_in_the_cell's_pressure_from_start_to_top_GPa": -0.01}}, {"cell": 2, "doubts": ["Some of these results are doubtful; see the notes after them."], "solution_energy_eV": {"r²SCAN": -0.38, "PBEsol": -0.83, "RPBE": -0.15}, "barrier_eV": {"PBEsol": 2.24, "RPBE": 1.88}, "top_over_the_element_eV": {"r²SCAN": 2.07, "PBEsol": 1.41, "RPBE": 1.73}, "end_over_start_eV": {"r²SCAN": 1.91, "PBEsol": 1.72, "RPBE": 1.37}, "log10_of_the_hop's_rate_per_s": {"100 °C": {"r²SCAN": -20.2, "PBEsol": -17.4, "RPBE": -12.6, "spread": 7.6}, "400 °C": {"r²SCAN": -5.2, "PBEsol": -3.6, "RPBE": -1.0, "spread": 4.2}}, "host_settled_by_eV": {"r²SCAN": 0.79}, "in_r²SCAN": {"start's_distance_from_the_void_Å": 0.3, "at_the_start": {"neighbours": {"N": {"count": 5, "shortest_Å": 2.19, "mean_Å": 2.28}, "Ta": {"count": 9, "shortest_Å": 2.7, "mean_Å": 3.09}}, "charge_e": 1.41, "volume_Å³": 13.5, "moment_μB": 0.0}, "host_atoms_displaced_over_1_Å_at_the_start": {"Ta": 1}, "rise_in_the_cell's_pressure_on_insertion_GPa": 0.8, "estimated_change_at_a_relaxed_volume_eV": {"solution_energy": 0.0, "barrier": -0.11}, "at_the_top": {"neighbours": {"N": {"count": 4, "shortest_Å": 1.89, "mean_Å": 2.08}, "Ta": {"count": 9, "shortest_Å": 2.69, "mean_Å": 3.17}}, "charge_e": 1.55, "volume_Å³": 13.0, "moment_μB": 0.0}, "moving_most_across_the_top": "N, 1.9 Å from the guest", "at_the_end": {"neighbours": {"N": {"count": 5, "shortest_Å": 1.9, "mean_Å": 2.09}, "Ta": {"count": 7, "shortest_Å": 2.62, "mean_Å": 3.0}}, "charge_e": 1.73, "volume_Å³": 11.2, "moment_μB": 0.0}, "jump_Å": 2.08, "neighbours_left_behind": 7, "other_atoms_that_moved_over_1_Å": [], "band": [[0.0, 0.0], [0.1, 0.27], [0.5, 1.8], [0.5, 1.62], [0.6, 1.95], [1.2, 1.15], [1.1, 2.03], [1.6, 2.41], [2.1, 2.08], [2.1, 2.0], [2.1, 1.92]], "other_bands'_tops_eV": ["2.44", "2.44", "3.01 (unfinished)", "3.12 (unfinished)", "3.12 (unfinished)", "3.21 (unfinished)", "3.95 (unfinished)"], "moved_with_spin": false, "rise_in_the_cell's_pressure_from_start_to_top_GPa": 2.25}, "notes_on_the_results": {"doubts": ["The host settled by 0.8 eV around this guest, so its cell is no longer quite the one that other guests met."]}}, {"cell": 2, "solution_energy_eV": {"PBEsol": 0.17, "RPBE": 0.75}, "barrier_eV": {"r²SCAN": 1.01, "PBEsol": 0.53}, "top_over_the_element_eV": {"PBEsol": 0.7, "RPBE": 1.62}, "end_over_start_eV": {"r²SCAN": 0.77, "PBEsol": 0.39, "RPBE": 0.65}, "log10_of_the_hop's_rate_per_s": {"100 °C": {"r²SCAN": -0.8, "PBEsol": 5.7, "RPBE": 1.1, "spread": 6.5}, "400 °C": {"r²SCAN": 5.6, "PBEsol": 9.2, "RPBE": 6.6, "spread": 3.6}}, "in_r²SCAN": {"start's_distance_from_the_void_Å": 0.7, "at_the_start": {"neighbours": {"N": {"count": 4, "shortest_Å": 2.19, "mean_Å": 2.24}, "Ta": {"count": 9, "shortest_Å": 2.77, "mean_Å": 3.04}}, "charge_e": 1.04, "volume_Å³": 14.6, "moment_μB": 0.0}, "host_atoms_displaced_over_1_Å_at_the_start": {"Ta": 3}, "rise_in_the_cell's_pressure_on_insertion_GPa": 0.5, "estimated_change_at_a_relaxed_volume_eV": {"solution_energy": 0.0, "barrier": -0.01}, "at_the_top": {"neighbours": {"N": {"count": 5, "shortest_Å": 2.03, "mean_Å": 2.25}, "Ta": {"count": 7, "shortest_Å": 2.67, "mean_Å": 2.86}}, "charge_e": 1.23, "volume_Å³": 13.7, "moment_μB": 0.0}, "moving_most_across_the_top": "Ta, 2.7 Å from the guest", "at_the_end": {"neighbours": {"N": {"count": 5, "shortest_Å": 2.02, "mean_Å": 2.25}, "Ta": {"count": 7, "shortest_Å": 2.63, "mean_Å": 2.86}}, "charge_e": 1.21, "volume_Å³": 13.8, "moment_μB": 0.0}, "jump_Å": 2.2, "neighbours_left_behind": 6, "other_atoms_that_moved_over_1_Å": ["N 1.5", "Ta 1.3", "Ta 1.0"], "band": [[0.0, 0.0], [0.4, 0.37], [0.4, 0.48], [0.5, 0.33], [1.3, 0.68], [1.6, 0.42], [1.9, 1.14], [2.0, 1.1], [2.0, 0.84], [2.1], [2.2, 0.98]], "other_bands'_tops_eV": ["1.58 (unfinished)", "1.72 (unfinished)", "2.04 (unfinished)", "3.82 (unfinished)"], "moved_with_spin": false, "rise_in_the_cell's_pressure_from_start_to_top_GPa": 0.27}}, {"cell": 3, "solution_energy_eV": {"r²SCAN": -0.73, "PBEsol": -1.32, "RPBE": -0.4}, "barrier_eV": {"r²SCAN": 1.89, "RPBE": 1.82}, "top_over_the_element_eV": {"r²SCAN": 1.15, "PBEsol": 0.61, "RPBE": 1.42}, "end_over_start_eV": {"r²SCAN": 1.66, "PBEsol": 1.74, "RPBE": 1.53}, "log10_of_the_hop's_rate_per_s": {"100 °C": {"r²SCAN": -12.6, "PBEsol": -13.2, "RPBE": -11.7, "spread": 1.5}, "400 °C": {"r²SCAN": -1.0, "PBEsol": -1.3, "RPBE": -0.5, "spread": 0.8}}, "host_settled_by_eV": {"r²SCAN": 0.2}, "in_r²SCAN": {"start's_distance_from_the_void_Å": 0.3, "at_the_start": {"neighbours": {"N": {"count": 6, "shortest_Å": 2.1, "mean_Å": 2.26}, "Ta": {"count": 8, "shortest_Å": 2.78, "mean_Å": 3.16}}, "charge_e": 1.73, "volume_Å³": 12.4, "moment_μB": 0.0, "atoms_near": "N -0.90 -1.84 0.43; N -0.29 0.68 2.13; N 0.98 1.71 -1.12; N 2.12 -0.40 0.69; N -2.02 0.79 -0.76; N -0.40 -0.89 -2.16; Ta 1.24 -2.20 1.16; Ta -0.76 1.51 -2.31; Ta -1.20 -1.27 2.34; Ta 2.69 1.39 0.01; Ta -0.03 -2.79 -1.31; Ta -2.94 1.69 0.69; Ta 0.33 2.65 2.36; Ta -2.67 -0.64 -2.30"}, "host_atoms_displaced_over_1_Å_at_the_start": {"Ta": 1}, "rise_in_the_cell's_pressure_on_insertion_GPa": -0.19, "estimated_change_at_a_relaxed_volume_eV": {"solution_energy": 0.0, "barrier": -0.02}, "at_the_top": {"neighbours": {"N": {"count": 4, "shortest_Å": 2.07, "mean_Å": 2.31}, "Ta": {"count": 8, "shortest_Å": 2.79, "mean_Å": 3.17}}, "charge_e": 1.44, "volume_Å³": 15.1, "moment_μB": 0.0}, "moving_most_across_the_top": "the guest", "at_the_end": {"neighbours": {"N": {"count": 4, "shortest_Å": 2.07, "mean_Å": 2.21}, "Ta": {"count": 8, "shortest_Å": 2.72, "mean_Å": 3.13}}, "charge_e": 1.44, "volume_Å³": 14.7, "moment_μB": 0.0}, "jump_Å": 2.52, "neighbours_left_behind": 8, "other_atoms_that_moved_over_1_Å": ["Ta 1.9"], "band": [[0.0, 0.0], [0.3, 0.15], [0.3, 0.97], [0.3, 1.15], [0.5, 1.1], [0.9, 1.32], [1.4, 1.42], [2.0, 1.76], [2.4, 1.62], [2.5, 1.58]], "other_bands'_tops_eV": ["1.76", "1.82", "3.32 (unfinished)", "3.41 (unfinished)", "3.48 (unfinished)", "3.52 (unfinished)"], "moved_with_spin": false, "rise_in_the_cell's_pressure_from_start_to_top_GPa": 0.59}}, {"cell": 3, "barrier_eV": {"PBEsol": 1.96, "RPBE": 1.76}, "end_over_start_eV": {"PBEsol": 0.72, "RPBE": 0.58}, "log10_of_the_hop's_rate_per_s": {"100 °C": {"r²SCAN": -13.8, "PBEsol": -13.6, "RPBE": -10.9, "spread": 2.9}, "400 °C": {"r²SCAN": -1.6, "PBEsol": -1.5, "RPBE": -0.1, "spread": 1.5}}, "in_r²SCAN": {"start's_distance_from_the_void_Å": 0.9, "at_the_start": {"neighbours": {"N": {"count": 6, "shortest_Å": 2.11, "mean_Å": 2.28}, "Ta": {"count": 8, "shortest_Å": 2.69, "mean_Å": 3.13}}, "charge_e": 1.62, "volume_Å³": 12.5, "moment_μB": 0.0}, "host_atoms_displaced_over_1_Å_at_the_start": {}, "rise_in_the_cell's_pressure_on_insertion_GPa": 0.6, "estimated_change_at_a_relaxed_volume_eV": {"solution_energy": -0.01, "barrier": -0.06}, "at_the_top": {"neighbours": {"N": {"count": 5, "shortest_Å": 2.03, "mean_Å": 2.2}, "Ta": {"count": 8, "shortest_Å": 2.62, "mean_Å": 3.22}}, "charge_e": 1.69, "volume_Å³": 13.1, "moment_μB": 0.0}, "moving_most_across_the_top": "the guest", "at_the_end": {"neighbours": {"N": {"count": 4, "shortest_Å": 1.99, "mean_Å": 2.11}, "Ta": {"count": 8, "shortest_Å": 2.78, "mean_Å": 3.01}}, "charge_e": 1.45, "volume_Å³": 12.8, "moment_μB": 0.0}, "jump_Å": 3.28, "neighbours_left_behind": 11, "other_atoms_that_moved_over_1_Å": [], "band": [[0.0, 0.0], [0.4, 0.51], [0.9, 1.16], [1.4, 1.71], [1.9, 1.99], [2.3, 1.76], [2.6, 1.62], [2.9, 1.55], [3.2], [3.3, 0.88]], "other_bands'_tops_eV": ["1.99", "1.89 (to no well)", "3.23 (unfinished)", "3.28 (unfinished)", "3.29 (unfinished)"], "moved_with_spin": false, "rise_in_the_cell's_pressure_from_start_to_top_GPa": 1.39}}], "run_times": ["a search for paths on the learned potential PET-MAD-S 1.6 (118 atoms): 4,763 s on 16 vCPUs (AMD EPYC).", "r²SCAN relaxations and elastic bands in our DFT code, for a guest in a void, 11 runs (118 atoms): 1,272 to 7,904 s each on 16 vCPUs (AMD EPYC, AMD EPYC 9755, Intel Xeon, Intel Xeon 6975P-C).", "searches for saddles and their ends with a learned potential, and not DFT, 9 runs (118 atoms): 80 to 145 s each on one shared H100.", "a search for paths on the learned potential PET-MAD-S 1.6, 3 runs (118 atoms): 1,447 to 2,456 s each on 4 vCPUs (AMD EPYC).", "r²SCAN relaxations and elastic bands in our DFT code, for a guest in a void, 9 runs (118 atoms): 47 to 129 s each on one H100.", "searches for lower electronic states, and single points in r²SCAN, PBEsol and RPBE, in our DFT code, 8 runs (117 to 118 atoms): 43 to 133 s each on one H100.", "searches for lower electronic states, and single points in r²SCAN, PBEsol and RPBE, in our DFT code, 3 runs (117 to 118 atoms): 1,096 to 4,450 s each on 16 vCPUs (AMD EPYC, Intel Xeon).", "r²SCAN relaxation of an element's crystal in our DFT code (1 atoms): 9 s on 8 vCPUs (AMD EPYC).", "PBEsol relaxation of an element's crystal in our DFT code (1 atoms): 7 s on 8 vCPUs (AMD EPYC).", "RPBE relaxation of an element's crystal in our DFT code (1 atoms): 6 s on 8 vCPUs (AMD EPYC).", "searches for lower electronic states, and single points in r²SCAN, PBEsol and RPBE, in our DFT code (117 atoms): 42 s on one H200."]}